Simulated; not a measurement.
{"formula": "Fe4CoPt3", "space_group": "I4/mmm", "property": "optical response and colour of a metal", "method": {"name": "r²SCAN", "program": "dft", "known_error": "In our tests on 21 metals, its reflectance near 633 nm missed the measured one by 4 percentage points in the median, but by 19 to 28 in copper, TiN and AuAl₂, and in an earlier test by 38 in VN."}, "notes": ["The spectrum is that of independent particles, without local fields or spin–orbit coupling. The free electrons' damping isn't calculated, but taken as 0.1 eV. The transitions between bands are smeared by 0.1 eV, and their lifetimes, which would smooth peaks and dips, are left out.", "A reflectance is a flat surface's at normal incidence, and the colour is that of its mirror reflection in daylight. They and ε are means over polarisations. The film is free-standing and has that mean ε, and the sunlight is AM1.5G. The sphere is far smaller than the wavelength, and a value for a range is a mean over photon energy.", "These are the figures of the magnetic order that is given, and can change much with that order. The plasma energy and colour can be far off if the moments are false.", "The lowest plasmon is taken as the first energy at which ε₁ rises through zero with an ε₂ under 2, or under 5 if that zero is sharp.", "The remaining notes are on the crystal's structure and ground state.", "r²SCAN puts the magnetic metals Cr, Fe and Co too low in energy beside many of their compounds, so one that has been made can seem unstable, most of all where that element is among its competing phases.", "r²SCAN can give a metal moments that are too large, or that the real one lacks, and can choose the wrong order."], "values": {"unscreened_plasma_energy_of_free_electrons_eV": 5.98, "least_unscreened_plasma_energy_over_polarisations_eV": 5.65, "polarisation_of_plasmon_and_onset": "none, as they are those of the mean ε", "lowest_plasmon_eV": null, "interband_onset_eV": null, "reflectance_percent": {"450 nm": 59, "550 nm": 59, "633 nm": 58, "650 nm": 57}, "permittivity_at_633_nm": {"ε1": 0.21, "ε2": 26}, "interband_ε2": {"0.5 eV": 38, "0.75 eV": 29, "1 eV": 21, "1.25 eV": 22, "1.5 eV": 25, "2 eV": 25, "3 eV": 17, "5 eV": 6.7}, "colour_CIELAB": {"L*": 81, "a*": -1, "b*": 0, "C*": 1}, "sunlight_absorbed_by_an_opaque_piece_percent": 37, "daylight_through_a_10_nm_film_percent": 17, "width_of_hyperbolic_range_eV": 0.0, "absorption_of_a_small_sphere_in_water_um2_per_um3": {"400 to 700 nm": 12, "700 to 1350 nm": 5.4}, "mean_interband_ε2_from_800_to_2500_nm": 26}, "structure": {"cell": {"a": 3.876, "c": 14.251}, "sites": [["Fe", "8g", 0, 0.5, 0.1202], ["Co", "2a", 0, 0, 0], ["Pt", "2b", 0, 0, 0.5], ["Pt", "4e", 0, 0, 0.2497]], "relaxed_in": "r²SCAN", "starting_structure": "a calculated one from the Alexandria database"}, "ground_state": {"method": "r²SCAN", "program": "dft", "energy_above_hull_meV_per_atom": 56, "magnetic_order": "ferromagnetic"}, "notes_on_the_results": {"notes": ["The free electrons' plasma energy is 5.98 eV (6.1 across c and 5.7 along c). The mean ε₁ first rises through zero at 1.56 eV, but with an ε₂ of 26 that is too damped to count as a plasmon. The mean ε has no plasmon up to 24 eV.", "The mean ε₂ of the transitions between bands is already over 1 at 0.3 eV, the lowest energy that is looked at, so no onset is given.", "At 633 nm, by axis, ε is −1.6 + 26i across c and 3.8 + 25i along c. Depending on the polarisation, it reflects 59% across c and 55% along c, a contrast of 4 points.", "The absorption of a small sphere of it in water has no strong, clear peak between 0.5 and 5 eV, but rises to 78 μm² per μm³ by 5 eV. The sphere's plasmon needs ε₁ near −3.5 and a small ε₂.", "From 1.73 eV to 2.12 eV, ε₁ is negative for one polarisation and positive for another, and that is the widest of several such stretches. But to count as hyperbolic it has to be larger in size than ε₂ in both, and no such range is 0.05 eV wide. Within that stretch it comes nearest at 1.96 eV, where ε is −1.6 + 26i across c and 3.8 + 25i along c."]}, "run_times": {"this_property": ["r²SCAN single point with independent-particle optics (8 atoms, 800 k-points, 400-point k-mesh for the optics, 152 bands, k·p interpolation between the k-points, spin-polarised): 4.2 min on 4 vCPUs (AMD EPYC)."]}}